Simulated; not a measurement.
{"formula": "PdCuAu5", "space_group": "Cmmm", "property": "optical response and colour of a metal", "method": {"name": "r²SCAN", "program": "dft", "known_error": "In our tests on 21 metals, its reflectance near 633 nm missed the measured one by 4 percentage points in the median, but by 19 to 28 in copper, TiN and AuAl₂, and in an earlier test by 38 in VN."}, "notes": ["The spectrum is that of independent particles, without local fields or spin–orbit coupling. The free electrons' damping isn't calculated, but taken as 0.1 eV. The transitions between bands are smeared by 0.1 eV, and their lifetimes, which would smooth peaks and dips, are left out.", "A reflectance is a flat surface's at normal incidence, and the colour is that of its mirror reflection in daylight. They and ε are means over polarisations. The film is free-standing and has that mean ε, and the sunlight is AM1.5G. The sphere is far smaller than the wavelength, and a value for a range is a mean over photon energy.", "r²SCAN puts the filled d bands of Au too high, so any transitions from them begin too low, in a true metal by some tenths of an eV.", "The lowest plasmon is taken as the first energy at which ε₁ rises through zero with an ε₂ under 2, or under 5 if that zero is sharp."], "values": {"unscreened_plasma_energy_of_free_electrons_eV": 6.71, "least_unscreened_plasma_energy_over_polarisations_eV": 6.26, "polarisation_of_plasmon_and_onset": "along c", "lowest_plasmon_eV": null, "interband_onset_eV": null, "reflectance_percent": {"450 nm": 53, "550 nm": 60, "633 nm": 63, "650 nm": 64}, "permittivity_at_633_nm": {"ε1": -8.6, "ε2": 13}, "interband_ε2": {"0.5 eV": 60, "0.75 eV": 29, "1 eV": 17, "1.25 eV": 14, "1.5 eV": 13, "2 eV": 12, "3 eV": 8.1, "5 eV": 5.0}, "plasmonic_quality_−ε1/ε2_at_633_nm": 0.65, "colour_CIELAB": {"L*": 82, "a*": 1, "b*": 6, "C*": 6}, "sunlight_absorbed_by_an_opaque_piece_percent": 30, "daylight_through_a_10_nm_film_percent": 34, "width_of_hyperbolic_range_eV": 0.0, "absorption_of_a_small_sphere_in_water_um2_per_um3": {"400 to 700 nm": 25, "700 to 1350 nm": 4.9}, "mean_interband_ε2_from_800_to_2500_nm": 23}, "structure": {"cell": {"a": 5.624, "b": 7.717, "c": 5.733}, "sites": [["Pd", "2a", 0, 0, 0], ["Cu", "2c", 0.5, 0, 0.5], ["Au", "2d", 0, 0, 0.5], ["Au", "8m", 0.25, 0.25, 0.2442]], "relaxed_in": "r²SCAN", "starting_structure": "a calculated one from the Alexandria database"}, "ground_state": {"method": "r²SCAN", "program": "dft", "energy_above_hull_meV_per_atom": 101, "magnetic_order": "none"}, "notes_on_the_results": {"notes": ["The free electrons' plasma energy is 6.71 eV (6.6 along a, 6.3 along b and 7.2 along c). The plasmon is given for light polarised along c, where the crystal conducts best. That polarisation's ε₁ first rises through zero at 6.89 eV, but with an ε₂ of 3.4 that is too damped to count as a plasmon. With such a loss a zero counts only if its width is under a fifth of its energy, and this one's width is more than that energy. That polarisation has no plasmon up to 24 eV.", "For light polarised along c, the ε₂ of the transitions between bands is already over 1 at 0.3 eV, the lowest energy that is looked at, so no onset is given.", "At 633 nm, depending on the polarisation, it reflects 63% along a, 60% along b and 66% along c, a contrast of 6 points.", "The absorption of a small sphere of it in water has no strong, clear peak between 0.5 and 5 eV, but rises to 86 μm² per μm³ by 5 eV. The sphere's plasmon needs ε₁ near −3.5 and a small ε₂.", "From 5.54 eV to 7.70 eV, ε₁ is negative for one polarisation and positive for another. But to count as hyperbolic it has to be larger in size than ε₂ in both, and no such range is 0.05 eV wide. Within that stretch it comes nearest at 7.02 eV, where ε is −0.45 + 3.6i along a, 0.46 + 3.7i along b and 0.04 + 3.4i along c."]}, "run_times": {"this_property": ["r²SCAN single point with independent-particle optics (7 atoms, 480 k-points, 240-point k-mesh for the optics, 111 bands, k·p interpolation between the k-points): 2.4 min on 4 vCPUs (Intel Xeon)."]}}